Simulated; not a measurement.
{"formula": "Cd2ZnS3", "space_group": "Imm2", "property": "point defect", "of": {"defect": "interstitial Cd"}, "method": {"name": "r²SCAN supercell at one k-point, searched from several starting structures in PBEsol, corrected for its size, and set against HSE06's band edges", "program": "VASP 6.6.1, with our DFT code for the band edges and the permittivity, and pydefect 0.10.1 for the correction"}, "notes": ["Charges from +2 to 0 were calculated, in a supercell of 48 atoms whose images lie 9.9 Å apart. There, at one mean-value k-point, away from Γ, VASP relaxed 19 defect structures with PBEsol, and then, with r²SCAN, the best at each charge that the defect held. A relaxation stops, often at its first step in the second functional, once it is predicted to gain under 4 meV more in the first or 8 meV in the second, and that gain is counted. One that runs out of steps may have up to 50 meV left. The size correction (after Kumagai and Oba) uses a static permittivity of 8.9 to 9.2 by axis.", "Only its likeliest places were calculated, so a lower one may have been missed. Only the nearest neighbours are listed, so longer bonds may be left out.", "The remaining notes are on the crystal's structure and ground state.", "The gap in r²SCAN is typically 20 to 30% too narrow, by our tests."], "values": {"host_band_gap_eV": 2.37, "stable_charges": [2, 1, 0], "further_charges_may_be_stable": true, "transition_levels": [{"charges": "+2/+1", "above_valence_band_eV": 2.25, "below_conduction_band_eV": 0.12, "kind": "shallow donor"}, {"charges": "+1/0", "above_valence_band_eV": 2.34, "below_conduction_band_eV": 0.03, "kind": "shallow donor"}], "formation_energy_with_fermi_level_at_valence_band_top_eV": {"+2": -1.45, "+1": 0.79, "0": 3.13}, "formation_energy_with_fermi_level_in_mid_gap_eV": 0.91, "growth_for_these_energies": {"favours_the_defect": "most", "chemical_potentials_from_elements_at_0_K_eV": {"Cd": 0.0}, "in_equilibrium_with": ["the phases into which the crystal would decompose, in its place", "elemental Cd"]}, "opposite_growth": {"chemical_potentials_from_elements_at_0_K_eV": {"Cd": -1.62}, "in_equilibrium_with": ["the phases into which the crystal would decompose, in its place", "elemental S", "solid CdS from the Materials Project"], "adds_to_formation_energy_eV": 1.62}}, "structure": {"cell": {"a": 4.013, "b": 12.119, "c": 5.743}, "sites": [["Cd", "4d", 0, 0.3368, 0], ["Zn", "2a", 0, 0, 0.0013], ["S", "2b", 0, 0.5, 0.7219], ["S", "4d", 0, 0.1578, 0.7689]], "relaxed_in": "r²SCAN", "starting_structure": "a calculated one from the Alexandria database"}, "ground_state": {"method": "r²SCAN", "program": "our DFT code", "energy_above_hull_meV_per_atom": 12, "magnetic_order": "none"}, "notes_on_the_results": {"notes": ["Aligned by the mean electrostatic potential, HSE06's valence-band top lies 0.40 eV below r²SCAN's, and its conduction-band bottom 0.20 eV above r²SCAN's, whose gap is 1.76 eV with the supercell's settings. Unless it is said below, a deep level stays put while those edges move, so its depth changes by that edge's shift.", "The level (+2/+1) is shallow: no deeper state of its electron was found by a search that began in PBEsol, and a hydrogen-like model with a calculated band mass of 0.18 free-electron masses binds it by roughly 0.12 eV. The level (+1/0) is shallow: no deeper state of its electron was found by a search that began in PBEsol, and a hydrogen-like model with a calculated band mass of 0.18 free-electron masses binds it by roughly 0.029 eV.", "At a charge of +2, it has 4 S at 2.46 to 2.67 Å, and one Zn atom has moved 2.9 Å away from it.", "At a charge of 0 it or the atoms near it can rearrange, but the best such structure that was found misses being stable by 0.04 eV where it comes nearest: it has 4 S at 2.46 to 2.65 Å and 1 Zn at 2.63 Å, and one Zn atom has moved 2.5 Å away from it.", "These energies put the crystal 12 meV per atom above its competing phases of other formulas, which is within the functional's error, so it is taken as level with them, which narrows the chemical potentials' range or fixes them.", "No run was made at a negative charge, since the search stops where PBEsol shows no level of the defect's own for more electrons, so such a state isn't ruled out. At charges of +2 and 0, eight of the structures began with this Cd exchanged with a nearby Zn, or in a further void, between cations. Low-lying results were relaxed at neighbouring charges too. The promising ones were relaxed with r²SCAN too, and were to count only where they lay over 0.05 eV below the best other structure. In VASP's runs with r²SCAN, those led to a lower structure than the rest of the search did, by 0.35 eV at +2. At +2 this Cd has taken the place of one Zn, and lies 0.24 Å from that site. So the defect is there really Cd on Zn's site, with an interstitial Zn 3.11 Å away. At +2 that Zn has 4 S at 2.36 to 2.40 Å. No barrier between the forms was calculated, so a higher one may persist, with other levels. With a shallow or a trapped carrier, the defect keeps the form that it has at the charge which binds that carrier. The distortions that might trap a carrier at +2 were sought only on the Cd and the atoms nearest it, which needn't include the displaced Zn. Once this Cd has the site of one Zn, and that atom lies about 4.4 Å away or more, the two are taken as separate defects, and aren't counted here. Those may together cost less.", "Where this defect's charge is +2, an atom has left its site, or a carrier lies some way off, so the defect has no clear centre. The size correction's point charge is then put at whichever of several places, among the defect's parts, makes the correction largest. One point charge describes so extended a defect only roughly, so that energy and its levels are less sure.", "With the Fermi level less than 0.73 eV above the valence-band top its energy is below zero, so it would form until it had pushed the Fermi level back."], "on_the_method": {"known_error": "This sort of defect wasn't checked systematically, but donors' levels deeper than 0.1 eV were 0.4 eV from measured ones on average, and anion vacancies' 0.6 eV; formation energies were 0.5 eV off for Schottky and Frenkel pairs, nearly all in halides, and a like calculation of neutral oxygen vacancies was 0.8 eV off."}}, "run_times": {"this_property": ["Our DFT code, r²SCAN single point (6 atoms, 64 k-points): 4 s on 4 vCPUs (Intel Xeon 6975P-C).", "Our DFT code, HSE06 single point (6 atoms, 72 k-points): 13 s on 16 vCPUs (AMD EPYC).", "Our DFT code, r²SCAN single point with band energies (6 atoms, 135 k-points, bands at 4 k-points): 7 s on 4 vCPUs (Intel Xeon 6975P-C).", "Our DFT code, r²SCAN DFPT Γ-point phonons, permittivity and Born charges with their ground state (6 atoms, 120 k-points, 540-point k-mesh for the density and further k-points of its own for the field's response): 2.2 min on 4 vCPUs (Intel Xeon 6975P-C).", "pydefect, finite-size charge corrections, 28 runs: 1 to 4 s each on 4 vCPUs, summing to 72 s.", "Its runs, timed or not, include those on the perfect crystal, and any on an element, but not those behind its hull of competing phases."]}}